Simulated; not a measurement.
{"formula": "Ba3Ce2PaP6", "space_group": "C2/m", "property": "magnetic ground state among collinear orders", "method": {"name": "r²SCAN+rVV10", "program": "dft", "known_error": "On compounds of Ce, Yb and the actinides in our tests, it told rightly whether a magnet has a net moment or is an antiferromagnet in 29 of 41, and gave moments to 30 of 43 that have no magnetic order. Its competing phases and elements may have used any of our builds. Put on one zero, their energies agreed within 0.13 meV per atom in nine of ten, but about one magnetic run in fifty ended in another state."}, "notes": ["The moments are spins alone, and a site's is that within a sphere whose radius is about 0.4 of its atom's shortest bond.", "The values with spin–orbit coupling rest on a further run, with no atom moved and the spins started along c. All the others leave it out.", "The polarisation is averaged over about 0.1 eV.", "Few compounds of Pa have been made, so a missing competing phase is likelier than usual.", "r²SCAN leaves the 4f electron of trivalent Ce at the Fermi level, which can make an insulator a metal. A partly filled 4f shell has several states in r²SCAN, and a calculation can end in one that is up to 0.1 eV per atom above the lowest.", "r²SCAN+rVV10 can give a metal moments that are too large, or that the real one lacks, and can choose the wrong order.", "The moment on Ce is the spin alone, without the orbital moment, which opposes the spin and is usually larger."], "caution": "Some of these results are doubtful; see the notes after them.", "values": {"magnetic_order": "ferromagnetic", "kind_of_order_is_decided_in_this_method": false, "net_moment_μB_per_formula_unit": 1.0, "magnetisation_T": 0.034, "site_moments_μB": {"Ce": 0.59, "Pa": -0.03}, "spin_polarisation_at_fermi_level_percent": 100, "whole_band_gap_of_the_insulating_spin_eV": 0.78, "with_spin_orbit": {"sizes_of_spin_moments_μB": {"Ce": 0.57}, "net_spin_moment_μB_per_formula_unit": 0.97}, "without_it_on_the_same_k_points": {"sizes_of_spin_moments_μB": {"Ce": 0.59}, "net_spin_moment_μB_per_formula_unit": 1.0}, "list_of_orders": [{"order": "parallel spins", "energy_meV_per_magnetic_atom": 0}, {"order": "spins opposed in none of the Ce–Ce pairs at 4.26 Å, none at 4.28 Å and all at 7.68 Å", "energy_meV_per_magnetic_atom": 0.1}, {"order": "spins opposed in none of the Ce–Ce pairs at 4.26 Å, half at 4.28 Å and none at 7.68 Å", "energy_meV_per_magnetic_atom": 0.4}, {"order": "spins opposed in all of the Ce–Ce pairs at 4.26 Å, none at 4.28 Å and none at 7.68 Å", "energy_meV_per_magnetic_atom": 0.4}]}, "structure": {"cell": {"a": 7.396, "b": 12.808, "c": 7.684, "beta": 108.7}, "sites": [["Ba", "2a", 0, 0, 0], ["Ba", "4g", 0, 0.3309, 0], ["Ce", "4h", 0, 0.1663, 0.5], ["Pa", "2d", 0, 0.5, 0.5], ["P", "4i", 0.2484, 0, 0.7058], ["P", "8j", 0.2284, 0.3397, 0.7046]], "relaxed_in": "r²SCAN+rVV10", "starting_structure": "a calculated one from the Alexandria database"}, "ground_state": {"method": "r²SCAN+rVV10", "program": "dft", "energy_above_hull_meV_per_atom": 0}, "notes_on_the_results": {"notes": ["By their coarse meshes of k-points, the list's energies can be several meV off.", "The magnetic order is undecided, since the lowest states are too close to rank with confidence. One of them has opposed spins and no net moment, and the values are for another.", "This is the lowest state found from 13 collinear starts. The list's distances and energies, per Ce, are from rougher runs with fewer k-points, on the structure relaxed from parallel spins. With the full k-points, and relaxed only where that promised a gain, the best other state lies 0.1 meV per Ce higher. The list leaves out further states, from +0.5 up.", "The ground state's Fermi level lies less than 0.1 eV above a gap of about 0.5 eV, with 1 electron between them for every 12 atoms. It is a half-metal, with its gap in the minority spin. DFT can miss strong correlation in the 5f bands of protactinium, so the real states at the Fermi level may be quite different."]}}